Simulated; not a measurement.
{"formula": "Nb2Cr3Ru", "space_group": "P6_3/mmc", "property": "relaxed structure and formation energy", "method": {"name": "r²SCAN", "program": "dft", "known_error": "On magnetic metals in our tests, it missed measured formation enthalpies by 0.08 eV per atom and volumes by 2% on average. Its competing phases and elements may have used any of our builds. Put on one zero, their energies agreed within 0.13 meV per atom in nine of ten, but about one magnetic run in fifty ended in another state."}, "notes": ["A learned potential took the relaxation's first steps, and DFT finished it. No distortion of lower symmetry was looked for, except any that an order of spins or orbitals brings, so the crystal may be unstable against one.", "The hull is built from a list of measured and predicted phases of these elements, in the same method. Most of those were relaxed by a learned potential and then loosely by DFT, which in a few left the potential's cell as it was.", "In our tests the cohesive energies of 22 transition metals missed by 0.4 eV per atom on average, and a compound carries its elements' errors in proportion.", "The states at the Fermi level are averaged over about 0.1 eV.", "The formation energy is relative to bcc Nb, antiferromagnetic bcc Cr and hcp Ru.", "Our list of phases has no other structure of this formula, so none was compared.", "r²SCAN puts the magnetic metals Cr, Fe and Co too low in energy beside many of their compounds, so one that has been made can seem unstable, most of all where that element is among its competing phases. In our tests, the formation energies of CoSb, Co₂P, Zr₂Co, HfCo₂, FeGe, FeSi and Cr₃Si lay about 0.1 to 0.2 eV per atom above measured ones, but those of Pt's alloys with Cr or Fe (CrPt₃, FePt, FePt₃ and Fe₃Pt) lay about as far below.", "r²SCAN can give a metal moments that are too large, or that the real one lacks, and can choose the wrong order."], "caution": "Some of these results are doubtful; see the notes after them.", "structure": {"cell": {"a": 4.933, "c": 8.264}, "sites": [["Nb", "4f", "1/3", "2/3", 0.0615], ["Cr", "6h", 0.827, 0.654, 0.25], ["Ru", "2a", 0, 0, 0]], "relaxed_in": "r²SCAN", "before_relaxation": {"source": "a calculated one from the Alexandria database", "space_group": "P6_3/mmc", "cell": {"a": 4.906, "c": 8.302}, "sites": [["Nb", "4f", "1/3", "2/3", 0.0605], ["Cr", "6h", 0.8256, 0.6512, 0.25], ["Ru", "2a", 0, 0, 0]]}}, "values": {"formation_energy_eV_per_atom": 0.042, "energy_above_hull_meV_per_atom": 180, "cohesive_energy_eV_per_atom": 4.89, "band_gap_eV": 0.0, "states_at_fermi_level_per_eV_per_atom": 0.98, "unenhanced_sommerfeld_coefficient_mJ_per_K2_per_mol_of_atoms": 2.31, "density_g_per_cm3": 8.44, "volume_Å3_per_atom": 14.52, "magnetic_order": "antiferromagnetic", "kind_of_order_is_decided_in_this_method": true, "net_moment_μB_per_formula_unit": 0.0, "dimensions_of_bonding": 3, "is_polar": false, "nearest_neighbours_Å": {"Cr–Cr": 2.37, "Cr–Ru": 2.54, "Nb–Ru": 2.89}, "neighbours": {"Nb": "3 Ru at 2.89 Å, 9 Cr at 2.92 Å and 4 Nb (3 at 3.02 and 1 at 3.12 Å)", "Cr": "4 Cr (2 at 2.37 and 2 at 2.56 Å), 2 Ru at 2.54 Å and 6 Nb at 2.92 Å [icosahedron]", "Ru": "6 Cr at 2.54 Å and 6 Nb at 2.89 Å [icosahedron]"}, "lowest_mixture_of_other_formulas": [{"formula": "Nb2Ru", "space_group": "P-3m1", "share_of_atoms": 0.5, "formation_energy_eV_per_atom": -0.275, "structure_is_from": "OQMD"}, {"formula": "Cr", "share_of_atoms": 0.5}], "energy_above_that_mixture_meV_per_atom": 180}, "notes_on_the_results": {"notes": ["In its magnetic order, a distortion strains the crystal by up to 1.1% and shifts atoms by up to 0.05 Å, which is averaged out in the structure that is given."]}, "run_times": {"relaxation_and_ground_state": ["The learned potential PET-OMat, first guess at the structure, which DFT may not use (12 atoms): 11 s on 4 vCPUs (AMD EPYC).", "r²SCAN single point, 7 runs (12 atoms): from 11 s (75 k-points, spin-polarised) to 58 s (320 k-points, spin-polarised, light settings) on 4 vCPUs (AMD EPYC), summing to 2.7 min.", "r²SCAN single point, 19 runs: from 10 s to 86 s (both of those: 12 atoms, 320 k-points, spin-polarised, light settings) on 16 vCPUs (AMD EPYC), summing to 9.2 min.", "r²SCAN relaxation, 9 runs (spin-polarised): from 17 s (12 atoms, 320 k-points, 6 steps) to 1.7 min (24 atoms, 128 k-points, 11 steps) on 16 vCPUs (AMD EPYC), summing to 5.8 min.", "r²SCAN single point, 2 runs (12 atoms, spin-polarised): 42 s (75 k-points) and 45 s (320 k-points, light settings) on 4 vCPUs (AMD EPYC).", "r²SCAN single point with band energies (24 atoms, 240 k-points, bands at 203 k-points, spin-polarised): 1.9 min on 16 vCPUs (AMD EPYC).", "Together these used 4.8 vCPU-hours."]}}